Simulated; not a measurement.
{"formula": "BaHf(PO4)2", "space_group": "C2/m", "property": "electric field gradients and quadrupole couplings", "method": {"name": "r²SCAN", "program": "dft", "known_error": "In our tests on 74 crystals, 83 quadrupole couplings of various elements lay typically 10% from the measured ones, and within 25% four times in five, though small ones can be far off."}, "notes": ["The gradients are for atoms at rest. Vzz is the tensor's principal value of largest size. A coupling is the size of eQVzz/h, for the isotope's tabulated quadrupole moment Q (Stone, IAEA, INDC(NDS)-0833, 2021). A site's number counts its element's sites in the structure's order.", "Spin–orbit coupling is left out, which can move the gradients at and beside Hf. In our tests it moved some heavy elements' by next to nothing, and Bi's in Bi₂Se₃ by over half.", "The remaining notes are on the crystal's structure and ground state.", "The gap in r²SCAN is typically 20 to 30% too narrow, by our tests."], "values": {"sites": {"Ba": {"Vzz_1e21_V_per_m2": -7.33, "asymmetry": 0.24, "isotope": "137Ba", "quadrupole_coupling_size_MHz": 41.8, "highest_NQR_line_MHz": 21.1}, "Hf": {"Vzz_1e21_V_per_m2": -15.6, "asymmetry": 0.39, "isotope": "177Hf", "quadrupole_coupling_size_MHz": 1271, "highest_NQR_line_MHz": 268}, "P": {"Vzz_1e21_V_per_m2": -2.92, "asymmetry": 0.05}, "O1": {"Vzz_1e21_V_per_m2": 9.14, "asymmetry": 0.09, "Vzz_axis": "towards a neighbouring P", "isotope": "17O", "quadrupole_coupling_size_MHz": 5.66, "highest_NQR_line_MHz": 1.7}, "O2": {"Vzz_1e21_V_per_m2": 7.55, "asymmetry": 0.05, "Vzz_axis": "towards a neighbouring P", "isotope": "17O", "quadrupole_coupling_size_MHz": 4.67, "highest_NQR_line_MHz": 1.4}, "O3": {"Vzz_1e21_V_per_m2": 8.76, "asymmetry": 0.17, "Vzz_axis": "towards a neighbouring P", "isotope": "17O", "quadrupole_coupling_size_MHz": 5.42, "highest_NQR_line_MHz": 1.62}}}, "structure": {"cell": {"a": 8.556, "b": 5.311, "c": 7.891, "beta": 93.41}, "sites": [["Ba", "2a", 0, 0, 0], ["Hf", "2c", 0, 0, 0.5], ["P", "4i", 0.3632, 0, 0.7193], ["O", "4i", 0.2277, 0, 0.5836], ["O", "4i", 0.3131, 0, 0.8996], ["O", "8j", 0.0356, 0.2636, 0.3112]], "relaxed_in": "r²SCAN", "starting_structure": "a calculated one from the Materials Project"}, "ground_state": {"method": "r²SCAN", "program": "dft", "energy_above_hull_meV_per_atom": 0, "magnetic_order": "none"}, "notes_on_the_results": {"notes": ["By Löwdin's projections, O1's p orbital along the axis of Vzz holds 1.55 electrons, and the two across it 1.77 each on average; O2's p orbital along the axis of Vzz holds 1.56 electrons, and the two across it 1.76 each on average; O3's p orbital along the axis of Vzz holds 1.55 electrons, and the two across it 1.77 each on average. These counts move charge from anions to cations, so they compare only between sites with like neighbours, and to about 0.03 electron. They can explain a change of tens of percent in a gradient, but no smaller one."]}, "run_times": {"this_property": ["r²SCAN single point with electric field gradients (12 atoms, 240 k-points): 8 s on 4 vCPUs (AMD EPYC).", "r²SCAN single point (12 atoms, 240 k-points): 11 s on 4 vCPUs (AMD EPYC).", "Together these used 76 vCPU-seconds."]}}